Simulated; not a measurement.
{"formula": "BaMo4O8(PO4)2", "space_group": "I-42m", "property": "point defect", "of": {"defect": "interstitial O"}, "method": {"name": "HSE06 supercell at one k-point, with the atoms held where r²SCAN left them after a search in PBEsol, and corrected for its size", "program": "VASP 6.6.1, with our DFT code for the band gap and the permittivities, and pydefect 0.10.1 for the correction"}, "notes": ["Charges from 0 to −2 were calculated, in a supercell of 92 atoms whose images lie 10.6 Å apart. There, at one mean-value k-point, away from Γ, VASP relaxed nine defect structures with PBEsol, and then, with r²SCAN, the best at each charge that the defect held. A relaxation stops, often at its first step in the second functional, once it is predicted to gain under 4 meV more in the first or 8 meV in the second, and that gain is counted. One that runs out of steps may have up to 50 meV left. The size correction (after Kumagai and Oba) uses a static permittivity of 7.6 to 9.0 by axis.", "Each charge's spin was chosen at a k-point that splits degenerate levels, and in PBEsol unless another came close there, so a higher one may be the true one. Only its likeliest places were calculated, so a lower one may have been missed. Only the nearest neighbours are listed, so longer bonds may be left out.", "The remaining notes are on the crystal's structure and ground state.", "The gap in r²SCAN is typically 20 to 30% too narrow, by our tests."], "caution": "Some of these results are doubtful; see the notes after them.", "structure": {"cell": {"a": 7.475, "c": 11.254}, "sites": [["Ba", "2a", 0, 0, 0], ["Mo", "8i", 0.1219, 0.1219, 0.3697], ["P", "4c", 0, 0.5, 0], ["O", "8i", 0.1291, 0.1291, 0.5865], ["O", "8i", 0.1411, 0.1411, 0.2211], ["O", "16j", 0.1144, 0.3744, 0.9222]], "relaxed_in": "r²SCAN", "starting_structure": "a measured one from the Crystallography Open Database"}, "values": {"host_band_gap_eV": 3.21, "stable_charges": [0, -1, -2], "further_charges_may_be_stable": true, "transition_levels": [{"charges": "0/-1", "above_valence_band_eV": 1.68, "below_conduction_band_eV": 1.53}, {"charges": "-1/-2", "above_valence_band_eV": 3.14, "below_conduction_band_eV": 0.07}]}, "ground_state": {"method": "r²SCAN", "program": "our DFT code", "energy_above_hull_meV_per_atom": 0, "magnetic_order": "none"}, "notes_on_the_results": {"notes": ["VASP then ran HSE06 on three of the defect's structures and on the perfect cell, with the atoms held. Those are the states that were stable in r²SCAN or might become so, and the hybrid hasn't tested any other charge. The valence-band top is the perfect cell's highest level, moved by r²SCAN's step from its k-point to the true top, and the gap of 3.2 eV is HSE06's by our DFT code.", "As the Fermi level rises through the gap, the defect's charge goes from 0 to −1, then −2. (0/−1) lies 1.68 eV above the valence-band top and 1.53 eV below the conduction-band bottom. (−1/−2) lies 3.14 eV above the valence-band top and 0.07 eV below the conduction-band bottom. No positive state was found to be stable in the gap.", "Counting from the valence-band top, the study from r²SCAN's energies, in the same gap, has (0/−1) at 1.83 eV; (−1/−2) at 2.93 eV.", "At a charge of −2, it has 1 Mo at 1.71 Å, and one O atom has moved 1.0 Å away from it. At a charge of −1, with one unpaired electron and 82% of the atoms' spin on one Mo, it has 1 Mo at 1.69 Å, and 2 O atoms have moved 0.7 to 0.8 Å away from it. At a charge of 0, it has 1 Mo at 1.67 Å, and one O atom has moved 0.8 Å away from it.", "At a charge of 0, HSE06 leaves a force of 1.4 eV/Å, net of any in the perfect cell, on an atom, so that state might gain up to some tenths of an eV by relaxing.", "No run was made at a positive charge, since the search stops where PBEsol shows no level of the defect's own for more holes, so such a state isn't ruled out. That near the conduction-band bottom, and at so high a charge, (−1/−2) may not lie in the gap at all, given the error of the correction for the cell's size. Not every starting structure settled in the search for a distortion that traps a hole at a charge of −2, so a lower state at a charge of −1 may have been missed.", "In the study in r²SCAN, the last electron at a charge of −2 is bound hardly more deeply, if at all, than one that traps itself in the perfect crystal, which gains 0.57 eV with its self-interaction avoided. So it may belong or pass to the host, and that charge may not be stable. In such a compound of Mo, HSE06's gap may be too wide as well as too narrow, and the levels' depths err with it."], "on_the_method": {"known_error": "This sort of defect wasn't checked systematically, but donors' levels deeper than 0.1 eV were 0.3 eV from measured ones on average, and anion vacancies' 0.5 eV."}}, "run_times": {"this_property": ["Our DFT code, r²SCAN single point (23 atoms, 3×3×3 k-mesh): 10 s on 4 vCPUs (AMD EPYC).", "Our DFT code, HSE06 single point with band energies (23 atoms, 3×3×3 k-mesh, bands at 5 k-points): 2.1 min on 16 vCPUs (AMD EPYC).", "Our DFT code, r²SCAN single point with band energies (23 atoms, 75 k-points, bands at 4 k-points): 17 s on 4 vCPUs (AMD EPYC).", "Our DFT code, r²SCAN DFPT Γ-point phonons, permittivity and Born charges with their ground state (23 atoms, 75 k-points, further k-points of its own for the field's response): 71 s on 16 vCPUs (AMD EPYC).", "pydefect, finite-size charge corrections, 15 runs: 2 to 5 s each on 4 vCPUs, summing to 45 s.", "Its runs, timed or not, include those on the perfect crystal, and the semilocal search for the defect's structures."]}}